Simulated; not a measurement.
{"material": "amorphous SiO₂/largely crystalline HfO₂ with an oxide layer of Ce, at 10.9×10¹⁴ cations/cm²", "family": "thinner and thicker dipole layers between amorphous silica and largely crystalline hafnia", "design": {"dopant": "Ce", "codopant": null, "share": 50, "cations": 12}, "added_cations_1e14_per_cm2": {"Ce": 10.88}, "method": "Learned potentials made this structure. NEP89 quenched the two films, and PET-MAD relaxed them, and then, with every mass set to 25 u, melted the middle of the stack at 5000 K, held it at 3200 K for 4.5 ps, cooled it to 1400 K in 9 ps and then to 100 K, and relaxed it. r²SCAN at 500 eV (PAW, Γ point, dipole correction) then relaxed it for up to 12 steps, towards 0.12 eV/Å. Atoms tagged 0 stayed where the potentials put them, and those tagged 2 moved as one body. The undoped stacks' and crystalline oxides' values were calculated beforehand in the DFT code, with the same PAW files. A threshold shift is the vacuum step of a blank, which is the same stack with a layer of HfO₂, less this stack's. The blank's layer has as many cations as this one. What HSE06 adds to the blank is taken from a blank with eight. No cell was tested for whether bonds still join the silica to the hafnia.", "check_against_measurements": "At this dose the method failed its check. With La, Al and Y, mean shifts from the blank were 0.37 V off, where predicting no shift gives 0.29, though the three came out in the measured order. From the stack with no layer, which wasn't the check's zero, they were 0.20 V off. The measured values were interpolated or scaled from other doses, and the other elements and quantities are unchecked at this one. No measured shift was compared for Ce.", "limits": "There is no silicon channel, gate metal or fixed charge, and the layer was put at the interface by hand. The potentials have no explicit long-range electrostatics. PET-MAD's energies favour large dipoles more than r²SCAN's do, so it probably exaggerates differences between layers. The slab's free faces can set its gap. The melt's height is fixed by an assumed volume for each oxide, which the added thickness mostly repeats.", "note": "This is one small glass. Its step scatters from glass to glass by 0.6 to 1.2 V, depending on the layer, so only the mean of many is a prediction. A state's shares are as the DFT code divides it among the atoms, and another division would give other shares.", "zero_of_the_shifts": "The blank only adds HfO₂ to HfO₂, which should shift nothing, yet its vacuum step lies 0.41 ± 0.05 V from that of the stack with no layer, for an unknown cause. So the zero of these shifts is unsure by about that much, and those from the blank were mostly more negative than the measured ones.", "threshold_shift_of_all_cells_V": {"mean": -0.742, "standard_error": 0.063, "cells": 125, "mean_from_the_stack_with_no_layer": -0.341}, "r2SCAN": {"vacuum_step_hafnia_less_silica_eV": -1.452, "slab_gap_eV": 1.229, "highest_filled_state_shares": {"O": 0.93, "Si": 0.0, "Hf": 0.04, "Ce": 0.03}, "lowest_empty_state_shares": {"O": 0.03, "Si": 0.0, "Hf": 0.0, "Ce": 0.97}, "threshold_shift_V": -0.87, "largest_force_left_eV_per_angstrom": 0.068, "dopants": {"Ce": {"effective_coordination_number": 4.89, "oxygen_bond_angstrom": 2.211, "share_of_its_oxygens_on_Si": 0.45, "share_of_its_oxygens_on_Hf": 0.4}}, "Si_O_Si_bridges": 37, "oxygens_on_one_Si": 22, "O_O_bonds": 0}, "structure_from_the_learned_potentials": {"cell_angstrom": [10.5, 10.5, 31.0], "elements": "O O O O O Si Si O Si Si Si Si O O O O O O Si O O O Si O Si Si O Si Si O O O O O O Si O O O O Si O O O O Si Si Si O O O Si Si Si O O O O O O O Si O O O Si O O Si Si O O Hf Hf O Hf Hf O Hf O O O O O Hf O O O O Hf O O Hf Hf Hf Hf Hf O Hf O O Hf Hf O O O O O O O O Hf O O Hf O Hf O O O O O Hf O O Hf O O O O O Hf O O O O Hf O Hf O O O Hf O O O Ce O Ce Ce O O O O Ce O O Ce O O Ce Ce Ce Ce O Ce O O O Ce O O O O O O O O O Ce", "tags": "111000101010110100111100010011000101110011101011010100111101110001110000212121122211121111122121111122212111222222222221211111122122211121121222111111111111111111111111111111111111", "positions_angstrom": [[2.8, 10.473, 13.896], [1.221, 7.958, 9.658], [7.566, 4.972, 10.994], [3.056, 2.138, 5.242], [9.836, 2.84, 7.535], [6.588, 8.017, 8.491], [7.927, 6.559, 10.895], [6.633, 6.939, 7.287], [2.808, 8.228, 9.288], [5.746, 5.693, 6.799], [8.288, 3.983, 14.873], [9.728, 3.36, 5.98], [8.852, 10.016, 10.504], [4.571, 7.292, 13.045], [7.892, 8.933, 8.337], [5.608, 0.192, 11.233], [4.562, 0.267, 6.409], [6.863, 2.815, 7.475], [3.892, 3.607, 15.41], [9.608, 3.417, 11.415], [7.301, 2.254, 11.394], [6.694, 7.295, 9.961], [1.737, 2.535, 6.075], [1.404, 1.349, 7.152], [3.181, 6.99, 6.655], [0.499, 6.467, 9.88], [0.522, 5.616, 8.484], [4.098, 9.515, 7.276], [2.165, 9.362, 14.875], [7.748, 3.828, 13.361], [2.936, 9.624, 8.427], [5.341, 8.984, 8.165], [10.031, 4.957, 6.105], [7.154, 9.324, 20.024], [1.696, 6.51, 6.254], [0.284, 2.31, 11.211], [3.628, 8.34, 10.667], [7.204, 3.744, 16.052], [3.284, 7.019, 8.289], [5.412, 4.876, 8.161], [6.272, 1.434, 10.445], [0.389, 1.853, 9.658], [5.409, 7.033, 21.37], [1.871, 3.975, 6.844], [5.605, 1.523, 17.832], [6.883, 3.196, 5.88], [3.848, 4.303, 18.566], [8.045, 3.628, 11.794], [3.531, 8.483, 6.153], [4.234, 4.159, 16.988], [0.426, 2.668, 5.12], [7.515, 9.755, 14.52], [5.512, 3.273, 8.275], [0.095, 1.511, 8.107], [9.421, 6.706, 10.257], [1.841, 8.07, 13.898], [3.279, 8.929, 15.976], [8.814, 5.524, 15.065], [6.562, 4.777, 5.75], [1.616, 2.968, 11.842], [10.353, 0.981, 12.102], [8.33, 10.314, 9.008], [9.449, 0.382, 8.009], [4.343, 6.039, 6.075], [8.344, 2.953, 5.272], [9.343, 10.196, 12.018], [5.404, 2.657, 9.767], [7.564, 0.462, 15.596], [0.892, 5.282, 6.945], [4.426, 1.811, 6.033], [4.299, 2.592, 7.456], [5.72, 2.302, 5.185], [7.419, 1.726, 25.45], [0.405, 2.758, 21.8], [2.166, 0.582, 25.87], [0.513, 8.167, 21.773], [3.919, 1.732, 25.45], [5.652, 9.388, 22.307], [0.323, 2.945, 18.547], [2.163, 5.836, 25.878], [0.416, 2.986, 23.871], [9.166, 8.276, 25.819], [1.436, 6.723, 18.785], [10.474, 6.442, 21.017], [4.071, 2.626, 21.7], [5.671, 0.582, 25.873], [3.942, 9.367, 20.138], [2.362, 7.019, 21.618], [6.995, 5.504, 18.548], [7.527, 2.597, 21.772], [9.21, 1.459, 21.687], [0.414, 5.511, 24.063], [3.914, 6.986, 25.447], [2.262, 0.191, 20.318], [9.167, 9.643, 24.341], [5.952, 5.364, 20.411], [7.226, 8.231, 21.701], [5.584, 4.254, 22.094], [9.088, 5.536, 19.8], [7.726, 6.404, 21.028], [9.164, 5.834, 25.88], [0.416, 1.729, 25.451], [5.668, 9.647, 24.345], [2.211, 1.652, 21.907], [5.666, 5.838, 25.877], [9.663, 9.948, 17.786], [4.395, 4.744, 14.346], [2.19, 4.206, 22.037], [7.419, 0.261, 24.052], [5.666, 3.024, 25.825], [9.167, 3.02, 25.833], [2.166, 9.65, 24.341], [2.163, 8.277, 25.813], [0.415, 8.237, 23.86], [7.417, 6.983, 25.45], [0.415, 0.264, 24.055], [9.166, 4.393, 24.358], [7.426, 2.984, 23.871], [5.662, 8.278, 25.819], [0.6, 1.52, 19.954], [3.917, 8.238, 23.861], [3.92, 5.696, 19.467], [1.847, 5.537, 20.372], [2.159, 9.496, 22.181], [7.17, 1.398, 19.909], [5.534, 0.127, 19.434], [9.182, 3.948, 22.342], [7.421, 8.233, 23.863], [3.915, 5.51, 24.064], [7.74, 7.381, 12.26], [3.92, 0.264, 24.057], [5.666, 4.398, 24.355], [2.168, 3.023, 25.825], [9.126, 9.053, 22.094], [5.025, 3.593, 19.489], [5.952, 9.382, 14.274], [0.414, 6.985, 25.447], [8.113, 10.263, 13.064], [3.943, 8.284, 21.77], [9.165, 0.577, 25.871], [0.51, 9.306, 20.144], [7.418, 5.51, 24.064], [2.163, 4.396, 24.354], [3.918, 2.986, 23.868], [10.466, 7.079, 16.119], [6.068, 6.89, 16.174], [1.004, 8.497, 17.833], [10.307, 8.964, 12.394], [10.055, 7.424, 14.046], [9.065, 0.112, 19.789], [9.716, 4.586, 17.922], [0.198, 4.13, 20.259], [2.313, 3.587, 14.928], [0.912, 2.253, 16.821], [5.648, 8.612, 12.032], [0.739, 9.77, 15.548], [0.696, 5.467, 13.792], [4.241, 6.859, 15.259], [4.521, 2.133, 15.318], [5.488, 9.582, 17.718], [2.081, 9.682, 11.944], [7.017, 3.095, 18.106], [8.012, 6.75, 16.91], [5.031, 0.23, 16.107], [7.667, 3.92, 20.229], [0.744, 4.829, 15.951], [5.714, 1.681, 22.077], [7.089, 0.809, 9.176], [9.114, 7.199, 18.609], [9.836, 0.969, 16.154], [2.09, 10.181, 18.336], [2.44, 0.566, 10.86], [8.394, 8.506, 15.066], [3.926, 1.356, 20.056], [2.464, 6.046, 16.104], [2.298, 3.882, 18.83], [9.065, 1.942, 18.121], [1.369, 5.768, 11.047], [9.592, 3.038, 15.11], [2.31, 4.717, 12.712]]}, "structure_after_r2SCAN": {"cell_angstrom": [10.5, 10.5, 31.0], "elements": "O O O O O Si Si O Si Si Si Si O O O O O O Si O O O Si O Si Si O Si Si O O O O O O Si O O O O Si O O O O Si Si Si O O O Si Si Si O O O O O O O Si O O O Si O O Si Si O O Hf Hf O Hf Hf O Hf O O O O O Hf O O O O Hf O O Hf Hf Hf Hf Hf O Hf O O Hf Hf O O O O O O O O Hf O O Hf O Hf O O O O O Hf O O Hf O O O O O Hf O O O O Hf O Hf O O O Hf O O O Ce O Ce Ce O O O O Ce O O Ce O O Ce Ce Ce Ce O Ce O O O Ce O O O O O O O O O Ce", "tags": "111000101010110100111100010011000101110011101011010100111101110001110000212121122211121111122121111122212111222222222221211111122122211121121222111111111111111111111111111111111111", "positions_angstrom": [[2.852, 10.512, 13.924], [1.214, 7.975, 9.623], [7.563, 5.0, 10.962], [3.056, 2.138, 5.242], [9.836, 2.84, 7.535], [6.588, 8.017, 8.491], [7.927, 6.584, 10.88], [6.633, 6.939, 7.287], [2.807, 8.231, 9.283], [5.746, 5.693, 6.799], [8.208, 4.054, 14.846], [9.728, 3.36, 5.98], [8.833, 10.053, 10.507], [4.516, 7.455, 13.083], [7.892, 8.933, 8.337], [5.612, 0.233, 11.257], [4.562, 0.267, 6.409], [6.863, 2.815, 7.475], [3.784, 3.707, 15.355], [9.626, 3.472, 11.417], [7.343, 2.274, 11.355], [6.687, 7.31, 9.966], [1.737, 2.535, 6.075], [1.404, 1.349, 7.152], [3.181, 6.99, 6.655], [0.476, 6.504, 9.851], [0.522, 5.616, 8.484], [4.098, 9.515, 7.276], [2.109, 9.43, 14.856], [7.71, 3.891, 13.318], [2.936, 9.624, 8.427], [5.341, 8.984, 8.165], [10.031, 4.957, 6.105], [7.115, 9.417, 19.989], [1.696, 6.51, 6.254], [0.299, 2.363, 11.19], [3.633, 8.352, 10.66], [7.115, 3.751, 15.996], [3.284, 7.019, 8.289], [5.412, 4.876, 8.161], [6.284, 1.453, 10.438], [0.375, 1.881, 9.652], [5.366, 7.112, 21.301], [1.871, 3.975, 6.844], [5.538, 1.586, 17.77], [6.883, 3.196, 5.88], [3.804, 4.362, 18.525], [8.053, 3.661, 11.763], [3.531, 8.483, 6.153], [4.092, 4.26, 16.923], [0.426, 2.668, 5.12], [7.497, 9.884, 14.498], [5.512, 3.273, 8.275], [0.095, 1.511, 8.107], [9.4, 6.754, 10.218], [1.812, 8.118, 13.91], [3.142, 8.997, 16.033], [8.718, 5.595, 15.085], [6.562, 4.777, 5.75], [1.632, 3.028, 11.802], [10.381, 1.042, 12.089], [8.321, 10.323, 8.998], [9.449, 0.382, 8.009], [4.343, 6.039, 6.075], [8.344, 2.953, 5.272], [9.387, 10.254, 11.991], [5.41, 2.669, 9.771], [7.56, 0.581, 15.581], [0.892, 5.282, 6.945], [4.426, 1.811, 6.033], [4.299, 2.592, 7.456], [5.72, 2.302, 5.185], [7.377, 1.789, 25.412], [0.353, 2.831, 21.775], [2.124, 0.646, 25.832], [0.476, 8.242, 21.736], [3.876, 1.796, 25.412], [5.612, 9.46, 22.262], [0.319, 3.007, 18.544], [2.121, 5.9, 25.84], [0.374, 3.049, 23.833], [9.124, 8.339, 25.781], [1.349, 6.717, 18.73], [10.437, 6.513, 21.0], [4.019, 2.691, 21.69], [5.629, 0.646, 25.835], [3.898, 9.451, 20.097], [2.326, 7.105, 21.554], [6.964, 5.585, 18.473], [7.46, 2.689, 21.73], [9.143, 1.536, 21.643], [0.372, 5.575, 24.025], [3.872, 7.05, 25.41], [2.226, 0.271, 20.29], [9.125, 9.707, 24.303], [5.924, 5.447, 20.348], [7.18, 8.305, 21.662], [5.565, 4.316, 22.023], [9.073, 5.625, 19.767], [7.681, 6.486, 20.958], [9.122, 5.898, 25.842], [0.373, 1.792, 25.413], [5.625, 9.71, 24.307], [2.168, 1.717, 21.882], [5.624, 5.902, 25.839], [9.618, 10.006, 17.742], [4.289, 4.859, 14.306], [2.148, 4.27, 22.007], [7.376, 0.324, 24.014], [5.623, 3.088, 25.787], [9.125, 3.084, 25.795], [2.123, 9.713, 24.303], [2.121, 8.341, 25.775], [0.373, 8.301, 23.822], [7.375, 7.046, 25.412], [0.373, 0.328, 24.017], [9.124, 4.456, 24.32], [7.383, 3.047, 23.834], [5.62, 8.342, 25.781], [0.556, 1.588, 19.946], [3.875, 8.302, 23.823], [3.88, 5.761, 19.412], [1.815, 5.605, 20.345], [2.119, 9.569, 22.14], [7.111, 1.487, 19.858], [5.478, 0.209, 19.387], [9.137, 4.021, 22.294], [7.379, 8.296, 23.825], [3.873, 5.574, 24.026], [7.755, 7.408, 12.25], [3.877, 0.328, 24.019], [5.624, 4.462, 24.317], [2.126, 3.087, 25.787], [9.081, 9.128, 22.029], [5.03, 3.672, 19.384], [5.936, 9.571, 14.192], [0.372, 7.048, 25.409], [8.196, 10.342, 13.079], [3.91, 8.362, 21.733], [9.123, 0.641, 25.833], [0.473, 9.367, 20.097], [7.376, 5.574, 24.026], [2.121, 4.46, 24.316], [3.876, 3.049, 23.83], [10.386, 7.175, 16.072], [5.964, 7.066, 16.153], [0.944, 8.569, 17.809], [10.354, 9.017, 12.339], [10.002, 7.533, 14.013], [9.028, 0.178, 19.783], [9.706, 4.648, 17.883], [0.157, 4.204, 20.23], [2.208, 3.688, 14.842], [0.884, 2.412, 16.781], [5.664, 8.648, 12.022], [0.655, 9.88, 15.436], [0.582, 5.575, 13.772], [4.123, 6.958, 15.275], [4.413, 2.239, 15.26], [5.395, 9.64, 17.671], [2.125, 9.773, 11.919], [7.0, 3.137, 18.078], [7.914, 6.895, 16.897], [4.918, 0.313, 16.054], [7.649, 4.004, 20.167], [0.597, 4.921, 15.952], [5.663, 1.745, 22.037], [7.063, 0.797, 9.164], [9.08, 7.296, 18.586], [9.798, 1.065, 16.142], [2.027, 10.294, 18.297], [2.453, 0.625, 10.791], [8.301, 8.59, 15.056], [3.886, 1.445, 20.019], [2.356, 6.127, 16.055], [2.285, 3.894, 18.861], [9.062, 2.005, 18.115], [1.311, 5.826, 11.054], [9.528, 3.126, 15.083], [2.227, 4.791, 12.733]]}, "run_times": ["melt and quench of 2 cells with the learned potential PET-MAD, 64 runs (180 atoms): 2,544 to 5,465 s each on 4 vCPUs (AMD EPYC, Intel Xeon).", "r²SCAN relaxation, 127 runs (180 atoms): 558 to 12,392 s each on 16 vCPUs (AMD EPYC, Intel Xeon).", "HSE06 single point, 4 runs (180 atoms): 775 to 987 s each on 16 vCPUs (AMD EPYC, Intel Xeon)."]}